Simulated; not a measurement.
{"formula": "TaPd6Al", "space_group": "P4/mmm", "property": "relaxed structure and formation energy", "method": {"name": "r²SCAN", "program": "dft", "known_error": "On alloys and other crystals with few anions or none in our tests, it missed measured formation enthalpies by 0.05 eV per atom and volumes by 1.5% on average. Its competing phases and elements may have used any of our builds. Put on one zero, their energies agreed within 0.13 meV per atom in nine of ten, but about one magnetic run in fifty ended in another state."}, "notes": ["A learned potential took the relaxation's first steps, and DFT finished it. No distortion of lower symmetry was looked for, except any that an order of spins or orbitals brings, so the crystal may be unstable against one.", "The values with spin–orbit coupling rest on a further run, with no atom moved. All the others leave it out.", "The hull is built from a list of measured and predicted phases of these elements, in the same method. Most of those were relaxed by a learned potential and then loosely by DFT, which in a few left the potential's cell as it was.", "In our tests the cohesive energies of 22 transition metals missed by 0.4 eV per atom on average, and a compound carries its elements' errors in proportion.", "The states at the Fermi level are averaged over about 0.1 eV.", "A label such as Pd1 counts that element's sites, in the structure's order.", "The formation energy is relative to bcc Ta, fcc Pd (ferromagnetic in r²SCAN, unlike the real metal; the moments lower that metal by about 10 meV per Pd atom) and fcc Al.", "Our list of phases has no other structure of this formula, so none was compared."], "structure": {"cell": {"a": 3.905, "c": 7.789}, "sites": [["Ta", "1a", 0, 0, 0], ["Pd", "1c", 0.5, 0.5, 0], ["Pd", "1d", 0.5, 0.5, 0.5], ["Pd", "4i", 0, 0.5, 0.2479], ["Al", "1b", 0, 0, 0.5]], "relaxed_in": "r²SCAN", "before_relaxation": {"source": "a calculated one from the Alexandria database", "space_group": "P4/mmm", "cell": {"a": 3.944, "c": 7.85}, "sites": [["Ta", "1a", 0, 0, 0], ["Pd", "1c", 0.5, 0.5, 0], ["Pd", "1d", 0.5, 0.5, 0.5], ["Pd", "4i", 0, 0.5, 0.2479], ["Al", "1b", 0, 0, 0.5]]}}, "values": {"formation_energy_eV_per_atom": -0.589, "energy_above_hull_meV_per_atom": 0, "cohesive_energy_eV_per_atom": 5.11, "band_gap_eV": 0.0, "states_at_fermi_level_per_eV_per_atom": 0.13, "unenhanced_sommerfeld_coefficient_mJ_per_K2_per_mol_of_atoms": 0.3, "density_g_per_cm3": 11.83, "volume_Å3_per_atom": 14.85, "magnetic_order": "none", "formation_energy_with_spin_orbit_eV_per_atom": -0.588, "band_gap_with_spin_orbit_eV": 0.0, "states_at_fermi_level_with_spin_orbit_per_eV_per_atom": 0.13, "dimensions_of_bonding": 3, "is_polar": false, "nearest_neighbours_Å": {"Pd–Pd": 2.75, "Ta–Pd": 2.75, "Pd–Al": 2.76}, "neighbours": {"Ta": "12 Pd (8 at 2.75 and 4 at 2.76 Å) [cuboctahedron]", "Pd1": "8 Pd at 2.75 Å and 4 Ta at 2.76 Å [cuboctahedron]", "Pd2": "4 Al at 2.76 Å and 8 Pd at 2.77 Å [cuboctahedron]", "Pd3": "2 Ta at 2.75 Å, 8 Pd (2 at 2.75, 4 at 2.76 and 2 at 2.77 Å) and 2 Al at 2.77 Å [cuboctahedron]", "Al": "12 Pd (4 at 2.76 and 8 at 2.77 Å) [cuboctahedron]"}, "shortest_distances_of_other_pairs_Å": {"Ta–Al": 3.89, "Ta–Ta": 3.91, "Al–Al": 3.91}, "lowest_mixture_of_other_formulas": [{"formula": "Pd2Al", "space_group": "Pnma", "share_of_atoms": 0.375, "formation_energy_eV_per_atom": -0.828, "structure_is_from": "the Materials Project"}, {"formula": "TaPd5", "space_group": "Cmmm", "share_of_atoms": 0.375, "formation_energy_eV_per_atom": -0.4, "structure_is_from": "Alexandria"}, {"formula": "TaPd3", "space_group": "I4/mmm", "share_of_atoms": 0.25, "formation_energy_eV_per_atom": -0.481, "structure_is_from": "the Materials Project"}], "energy_above_that_mixture_meV_per_atom": -9}, "notes_on_the_results": {"notes": ["The relaxed crystal is itself among the listed phases, one from Alexandria.", "No lower state came from starting with parallel spins."]}, "run_times": {"relaxation_and_ground_state": ["The learned potential PET-MAD, first guess at the structure, which DFT may not use (8 atoms): 14 s on 4 vCPUs (AMD EPYC).", "r²SCAN single point, 5 runs (8 atoms): from 6 s (64 k-points, spin-polarised) to 16 s (810 k-points) on 4 vCPUs (AMD EPYC), summing to 53 s.", "r²SCAN relaxation (8 atoms, 294 k-points, 6 steps): 14 s on 4 vCPUs (AMD EPYC).", "r²SCAN single point with band energies (8 atoms, 384 k-points, bands at 175 k-points): 18 s on 4 vCPUs (AMD EPYC).", "r²SCAN single point with density of states (8 atoms, 144 k-points, 1,152-point k-mesh for the density of states): 16 s on 4 vCPUs (AMD EPYC).", "r²SCAN+SOC single point with density of states (8 atoms, 144 k-points, 1,152-point k-mesh for the density of states): 15 s on 16 vCPUs (AMD EPYC).", "Together these used 12 vCPU-minutes."]}}